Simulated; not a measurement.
{"formula": "HfV2O7", "space_group": "Pa-3", "property": "elastic stiffness", "method": {"name": "r²SCAN, from the stresses under strains of about 1% with the atoms relaxed, at 0 K", "program": "dft", "known_error": "In our tests of r²SCAN on semiconductors and insulators without moments, the bulk modulus was typically 6% from the measured one (167 crystals), and the shear modulus 4%, mostly too high (57)."}, "notes": ["The constants are the independent ones, in Voigt's notation.", "The first three moduli are a polycrystal's, as Hill's means of Reuss's and Voigt's bounds, and they give the sound speeds and the Debye temperature. The hydrostatic bulk modulus is a single crystal's, in the limit of zero pressure. The minimum conductivity is Cahill's estimate of what vibrations alone would carry in the same solid fully disordered, at high temperature, and isn't the crystal's.", "An elastically stable crystal can still have unstable vibrations.", "The values leave out spin–orbit coupling.", "The remaining notes are on the crystal's structure and ground state.", "In our tests on thirteen oxides of pentavalent V, the gap in r²SCAN was from 13% narrower than the measured one to 30% wider, and more often wider."], "values": {"bulk_modulus_GPa": 78.6, "shear_modulus_GPa": 34.1, "young_modulus_GPa": 89.4, "poisson_ratio": 0.31, "elastically_stable": true, "elastic_constants_GPa": {"C11": 139, "C12": 48.2, "C44": 28.1}, "density_g_per_cm3": 3.73, "hydrostatic_bulk_modulus_GPa": 78.6, "bulk_modulus_bounds_GPa": [78.6, 78.6], "shear_modulus_bounds_GPa": [33.1, 35.1], "universal_anisotropy_index": 0.29, "bulk_over_shear_modulus": 2.3, "young_moduli_along_x_y_z_GPa": [115, 115, 115], "linear_compressibilities_along_x_y_z_per_TPa": [4.24, 4.24, 4.24], "longitudinal_sound_speed_km_per_s": 5.77, "transverse_sound_speed_km_per_s": 3.02, "mean_sound_speed_km_per_s": 3.38, "debye_temperature_K": 388, "minimum_lattice_thermal_conductivity_W_per_m_K": 0.98}, "measured": ["Measured on HfV2O7 (Pa-3): Young's modulus 73 GPa (film, nanoindentation)."], "structure": {"cell": {"a": 8.874}, "sites": [["Hf", "4a", 0, 0, 0], ["V", "8c", 0.3854, 0.3854, 0.3854], ["O", "4b", 0.5, 0.5, 0.5], ["O", "24d", 0.0634, 0.704, 0.4079]], "relaxed_in": "r²SCAN", "starting_structure": "a calculated one from the Materials Project"}, "ground_state": {"method": "r²SCAN", "program": "dft", "energy_above_hull_meV_per_atom": 0, "magnetic_order": "none"}, "run_times": {"this_property": ["r²SCAN relaxation in a fixed cell for the elastic constants, 3 runs (40 atoms, 32 k-points, 5 steps): 67 s to 3.5 min each on 16 vCPUs (AMD EPYC), summing to 5.8 min."]}}